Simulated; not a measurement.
{"formula": "CsDyZnTe3", "space_group": "Cmcm", "property": "relaxed structure and ground state", "method": {"name": "MS2", "program": "VASP 6.6.1", "in_general": "The crystal is relaxed with density functional theory in VASP, a plane-wave PAW code, using MS2, a meta-GGA functional, with spin. DFT starts from a learned potential's guess (PET-MAD or PET-OMat) where that lies near the starting structure, and from the starting structure too where the guess goes far. A few collinear magnetic orders are tried wherever a moment survives, and the relaxation keeps the starting symmetry unless such an order lowers it. All this is at 0 K, for perfectly ordered crystals, without zero-point energy, spin–orbit coupling, a Hubbard U or long-range dispersion forces. VASP gives the energies, forces and stresses, and our own optimiser moves the atoms and the cell, with the stress corrected for the finite cutoff. In our tests, runs on one structure settled in states up to 0.17 eV per atom apart, and volumes were up to 8% too small.", "caveats": ["Holding 4f in the core can leave false steps in formation energy against La and Lu, which keep it in the valence. We haven't measured them in MS2. A frozen 4f shell overstates the lanthanides' contraction. In our r²SCAN tests against measured cells, insulators' volumes were typically 2% too large with Pr or Nd and 1 to 2% too small with Dy to Tm, against 0.5% too large with Y, La or Lu.", "Spin–orbit coupling, which is left out, may narrow this gap. In our tests on 257 tellurides, pooled over methods from PBE and r²SCAN to hybrids and G₀W₀, it took 0.2 eV off the gap in the median, and up to 0.6.", "Our PAW files hold the 4f electrons of Dy in the core, as those of a trivalent ion, so its 4f moments and levels are left out unless a method treats that shell by name."]}, "notes": ["Dy is calculated as trivalent, with its 4f electrons held in the core, so their moment and levels are left out.", "Holding 4f in the core can leave false steps in formation energy against La and Lu, which keep it in the valence. We haven't measured them in MS2. A frozen 4f shell overstates the lanthanides' contraction. In our r²SCAN tests against measured cells, insulators' volumes were typically 2% too large with Pr or Nd and 1 to 2% too small with Dy to Tm, against 0.5% too large with Y, La or Lu."], "structure": {"cell": {"a": 4.372, "b": 17.132, "c": 11.573}, "sites": [["Cs", "4c", 0, 0.253, 0.25], ["Dy", "4a", 0, 0, 0], ["Zn", "4c", 0, 0.5359, 0.25], ["Te", "4c", 0, 0.9406, 0.25], ["Te", "8f", 0, 0.3812, 0.5593]], "relaxed_in": "MS2", "starting_structure": "a measured one from the Crystallography Open Database", "before_relaxation": {"space_group": "Cmcm", "cell": {"a": 4.384, "b": 16.709, "c": 11.619}, "sites": [["Cs", "4c", 0, 0.2558, 0.25], ["Dy", "4a", 0, 0, 0], ["Zn", "4c", 0, 0.5395, 0.25], ["Te", "4c", 0, 0.9411, 0.25], ["Te", "8f", 0, 0.3773, 0.5566]]}}, "values": {"volume_Å3_per_atom": 36.12, "density_g_per_cm3": 5.7, "formation_energy_eV_per_atom": -1.13, "band_gap_eV": 1.48, "least_direct_gap_eV": 1.48, "magnetic_order_without_4f_moments": "none"}, "measured": ["Measured at 153 K: a = 4.384 Å, b = 16.709 Å and c = 11.619 Å (Yao et al., Inorganic Chemistry, 2004; COD 4312033). The relaxed volume is 1.9% larger. In the measured cell, the relaxed fractional coordinates put every atom within 0.08 Å of its measured place."], "notes_on_the_results": {"notes": ["Relaxed CsDyZnTe₃: space group Cmcm, 12 atoms in the primitive cell, 36.12 Å³ per atom, 5.70 g/cm³", "Neighbours: Cs has 8 Te (4 at 3.86, 2 at 3.89 and 2 at 4.20 Å). Dy has 6 Te (4 at 3.06 and 2 at 3.07 Å) [DyTe₆ octahedron]. Zn has 4 Te (2 at 2.62 and 2 at 2.73 Å) [ZnTe₄ tetrahedron, angles 106 to 114°]. Te1 has 2 Zn at 2.73 Å (106° apart), 2 Dy at 3.07 Å and 2 Cs at 3.89 Å. Te2 has 1 Zn at 2.62 Å, 2 Dy at 3.06 Å and 3 Cs (2 at 3.86 and 1 at 4.20 Å). The shortest Dy–Zn distance is 3.68 Å.", "Formation energy: −1.130 eV per atom, from bcc Cs (space group Im-3m), hcp Dy (space group P6_3/mmc), hcp Zn (space group P6_3/mmc) and trigonal Te (space group P3_121).", "Magnetism: no moments survive from a start with parallel spins. Dy's 4f moment is left out, since its 4f electrons are held in the core.", "Band gap (MS2): 1.48 eV, direct, at Γ. Spin–orbit coupling, which is left out, may narrow this gap. In our tests on 257 tellurides, pooled over methods from PBE and r²SCAN to hybrids and G₀W₀, it took 0.2 eV off the gap in the median, and up to 0.6."]}, "run_times": {"this_calculation": ["VASP, MS2 single point (12 atoms, 16 k-points, spin-polarised, light settings): 5.0 min on 4 vCPUs (Intel Xeon).", "The learned potential PET-OMat, finite-difference Hessian to precondition DFT's relaxation, 2 runs (12 atoms): 10 to 11 s each on 4 vCPUs (AMD EPYC).", "VASP, MS2 relaxation, 2 runs (12 atoms): 10 min (16 k-points, 4 steps) and 15 min (81 k-points, 3 steps) on 16 vCPUs (AMD EPYC).", "VASP, MS2 single point with band energies (12 atoms, 24 k-points, bands at 52 k-points): 13 min on 16 vCPUs (AMD EPYC).", "Together these used 11 vCPU-hours."]}}